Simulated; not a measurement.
{"material": "monolayer PdSe₂ on Ni(100)", "family": "contacts to monolayer semiconductors", "design": {"channel": "PdSe2", "contact": "Ni", "face": "(100)"}, "method": "r²SCAN+rVV10 with PAW at 420 eV and 0.1 eV of Gaussian smearing relaxes one sheet on a slab at least 6.5 Å thick, from a structure that the learned potential PET-MAD has chosen and relaxed. A metal's values are the mean of two thicknesses. The free sheet's band edges are HSE06's, with spin–orbit shifts from r²SCAN in VASP.", "check_against_measurements": {"summary": "Against published spectra of 18 monolayers on clean conductors (such as those of Bruix et al.), hole barriers were 0.20 eV off (root mean square, and 0.64 at worst), and the change from one channel to another 0.13 eV off, while three monolayer transistors' electron barriers (Xing et al. and Liu et al.) were 0.16 to 0.63 eV under the calculated ones. The change from one contact to another is much less sure: in those spectra it was 0.23 eV off, no better than predicting no change (0.20), and in devices, mostly of thicker flakes that were calculated as one sheet, it was 0.34 eV off against 0.42, a gain that rests on one laboratory's series, with only 5 of 14 large calculated changes measured at half their size or more. One more measured contact gave no result, as its relaxation didn't settle. A later comparison, with one spectrum each of MoSSe, WSSe, PtTe₂, phosphorene, arsenene and PbI₂ (such as that of Sakano et al.), was worse: their hole barriers were 0.38 eV off (0.73 for phosphorene), and a change of channel 0.41 eV, against 0.73 for predicting none. Beyond those, only the dichalcogenides of Mo and W, PtSe₂, InSe and GaSe were compared. The other properties, the metallic compounds and most of the other contacts weren't.", "properties": {"electron barrier": {"bar": "missed, with an error of 0.23 eV in a change of contact in spectra, against 0.20 for predicting no change, though it met the bar in devices and, over all the spectra, for a change of channel", "least_change_taken_as_resolved": "0.45 eV"}, "hole barrier": {"bar": "missed, with an error of 0.23 eV in a change of contact in spectra, against 0.20 for predicting no change, though it met the bar in devices and, over all the spectra, for a change of channel", "least_change_taken_as_resolved": "0.45 eV"}}, "failed": {"a barrier's change between two contacts, against spectra": "an error in a change of 0.23 eV, against a bar of 0.40 and 0.20 for predicting no change, though it beat that against devices"}}, "no_result": "The atoms were still rearranging after 11 steps of relaxation.", "run_times": ["starting structure from the learned potential PET-MAD, 2 runs (134 to 156 atoms): 81 to 90 s each on 16 vCPUs (AMD EPYC).", "r²SCAN+rVV10 relaxation in our DFT code, 6 runs (134 to 156 atoms): 5,542 to 7,135 s each on 60 vCPUs (AMD EPYC, Intel Xeon)."]}